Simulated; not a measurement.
{"formula": "Am2Ti3O8", "space_group": "C2/m", "property": "plasma frequency and Fermi velocity", "method": {"name": "r²SCAN+U (U = 1.4 eV on Ti)", "program": "The DFT code and BoltzTraP2 26.3.1", "known_error": "In our tests on 28 metals, its plasma frequencies missed the measured ones by 13% in the median and were mostly too high, most of all in the magnets Fe and FeSn, at 1.7 and 2.6 times the measured."}, "notes": ["BoltzTraP2 interpolated the bands from 913 irreducible k-points. The sums over the Fermi surface are at 300 K, without spin–orbit coupling. The plasma frequency is Drude's, unscreened. All electrons are taken to have one mean free path λ, which isn't calculated. Correlations that make electrons heavier are left out.", "In reality an actinide's 5f bands are much changed by spin–orbit coupling and by correlation, which are left out, so these figures are only a rough guide wherever those bands reach the Fermi level.", "These figures depend on the U, and this method can leave a real Mott insulator metallic.", "These are the figures of the magnetic order that is given, and can change much with that order.", "The remaining notes are on the crystal's structure and ground state.", "Nearly all the compounds of Am from which the hull is built are copies of like elements' compounds, so a missing competing phase is likelier than usual.", "A partly filled 5f shell has several states in r²SCAN, and a calculation can end in one that is up to 0.1 eV per atom above the lowest, with another gap and another ranking of the magnetic orders. In our tests against measurement, r²SCAN bound trivalent americium too weakly, by about 0.8 eV for each Am atom, and tetravalent by 0.4. So it can make americium divalent where it really isn't.", "The ground state's moments on americium are the spins alone, without the orbital moments that spin–orbit coupling brings. In trivalent americium, the usual kind, the orbital moment cancels the spin, so americium may really have no moment.", "r²SCAN puts the filled 5f levels of americium too high and the empty ones too low, which can close a gap, and then makes its magnetic order unreliable.", "r²SCAN+U can choose the wrong magnetic order, or give one to a crystal that really has none."], "caution": "Some of these results are doubtful; see the notes after them.", "structure": {"cell": {"a": 11.391, "b": 6.17, "c": 5.156, "beta": 110.5}, "sites": [["Am", "4i", 0.2774, 0, 0.8311], ["Ti", "2a", 0, 0, 0], ["Ti", "4h", 0, 0.2635, 0.5], ["O", "4i", 0.0959, 0, 0.4023], ["O", "4i", 0.3957, 0, 0.5388], ["O", "8j", 0.1033, 0.2187, 0.8961]], "relaxed_in": "r²SCAN+U (U = 1.4 eV on Ti)", "starting_structure": "a guess, made by putting other elements into another crystal's structure, with its cell estimated from like compounds, by learned potentials and a fit to DFT's volumes"}, "values": {"plasma_frequency_eV": 0.27, "rms_fermi_velocity_1e5_m_per_s": 0.64, "resistivity_times_mean_free_path_1e-16_ohm_m2": 507, "lowest_plasma_frequency_eV": 0.22, "highest_plasma_frequency_eV": 0.33, "resistivity_times_mean_free_path_along_best_axis_1e-16_ohm_m2": 321, "resistivity_times_mean_free_path_along_worst_axis_1e-16_ohm_m2": 768, "spin_polarisation_of_current_percent": 100}, "ground_state": {"method": "r²SCAN+U", "program": "dft", "energy_above_hull_meV_per_atom": 26, "magnetic_order": "ferromagnetic"}, "notes_on_the_results": {"notes": ["The plasma frequency is 0.33 eV at 3° from the normal to the bc plane, 0.25 along b and 0.22 at 3° from c, with a root mean square of 0.27.", "The resistivity times λ is 321 × 10⁻¹⁶ Ω m² at 6° from the normal to the bc plane, 663 along b and 768 at 6° from c, with a harmonic mean of 507.", "The mean plasma frequency is 0.27 eV for the majority spin and 0.00 eV for the minority spin, which add in squares. In these sums the two spins have 0.09 and 0.00 states per eV and atom. With one relaxation time, the current's spin polarisation is 100%, in favour of the majority spin.", "In this method it has few carriers, whose number rests on a slight overlap of the bands, so these figures are only rough.", "The remaining notes are on the crystal's structure and ground state.", "The crystal comes out as a metal with its U, which suits insulators: a U favours moments, and an order of charges or orbitals that would open a gap can be missed.", "Spin–orbit coupling takes the ground state's density of states at the Fermi level from 0.18 to 0.52 per eV per atom. So large a change may come from a sharp peak, and is then unreliable."]}, "run_times": {"this_property": ["r²SCAN+U single point with band energies, 6 runs (13 atoms, 512 k-points, spin-polarised): from 1.7 min (bands at 456 k-points) to 4.4 min (bands at 457 k-points) on 16 vCPUs (Intel Xeon), summing to 17 min.", "BoltzTraP2, band interpolation and Boltzmann transport, 3 runs (13 atoms, 15 bands): from 4 s (137 irreducible k-points) to 6 s (913 irreducible k-points) on 4 vCPUs (AMD EPYC), summing to 14 s.", "Together these used 4.5 vCPU-hours."]}}